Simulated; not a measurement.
{"series": "Crystals of Ga2 with 2 ligands bound by 1 C, 2 ligands bound by 1 Cl, 2 ligands bound by 1 N to 2 metal atoms", "what_changes": "the ligands, or the crystal's form", "about": "These values are gathered from the members' own records, and the series may have further members that aren't given here. A pair of members is compared in the methods that have both. The methods disagree on it if two put it in opposite orders, each by more than any stated margin, and it's otherwise too close to tell if one is within that margin. Signs are counted likewise. A percentage is null where the mean size is within the margin. Agreement between methods doesn't show that they're right.", "quantities": [{"quantity": "the static energy of sublimation, in kJ/mol", "methods_and_checks": ["Plane-wave PAW DFT in VASP 6.6.1, at 520 eV, without spin–orbit coupling. rev-vdW-DF2 relaxed the crystal, with its cell and in its starting symmetry unless a mode at Γ proved clearly unstable, and the free molecule. r²SCAN-D4, r²SCAN+rVV10 and, in all but the dearest crystals, PBE0-D4 are single points on those structures. The compound is taken to stay this crystal and to evaporate whole: melting, other crystal forms, the loss of a ligand and decomposition weren't calculated, so a value doesn't show that it can be sublimed. In a check against measurements, rev-vdW-DF2 met our marks for enthalpies and temperatures, but missed our mark for changes between like compounds. They're mostly halides, carbonyls, cyclopentadienyls and β-diketonates, with no amide or alkoxide. Some vibrations, single points and gases' shapes were redone after its first scores. On 69 measured crystals the enthalpy's mean error was 13% in rev-vdW-DF2, 13% in r²SCAN-D4, 19% in r²SCAN+rVV10 and 11% in PBE0-D4, with biases of +8%, +3%, +17% and +3%. Part of that is the measurements', as two of one compound differ by 13% on average, in the 39 that have several. In rev-vdW-DF2 the change between 92 like pairs was off by 14 kJ/mol (81% of its mean size), with the right sign in 40 of the 53 changes of 10 kJ/mol or more. On 29, the kelvins at which a measured pressure is reached were off by 8%, 12%, 8% and 12%, in that order of methods, and the pressures by a mean 1.0, 1.6, 1.0 and 1.7 powers of ten. For the 16 metal-organics, hypothetical packings included, log10 of the calculated pressure over the measured one averaged +1.2, +1.9, +0.1 and +2.4, and 9 M(acac)3's entropies of sublimation were 12 to 20% too high, which r²SCAN+rVV10's high enthalpies offset. Hypothetical packings were off by 24% in 25 enthalpies and 15% in 6 temperatures, in rev-vdW-DF2. The worst temperature, ZrBr4's, was off by -44%."], "members": [{"member": "Ga2(tBu)2(NEtMe)2Cl2 (tBu is C[C-](C)C; NEtMe is CC[N-]C) in P-42_1c, hypothetical, packed as its analogue in COD 2204267", "rev-vdW-DF2": 126.3, "r²SCAN-D4": 113.3, "r²SCAN+rVV10": 127.1, "PBE0-D4": 110.4}, {"member": "Ga2(NEt2)2(tBu)2Cl2 (NEt2 is CC[N-]CC; tBu is C[C-](C)C) in P-1, COD 4318027", "note": "Free Ga2(NEt2)2(tBu)2Cl2 has 1 mode under 15 cm⁻¹ in size. Unless it's only a group's turning, such a mode swings too far in the harmonic model, and each may overstate the pressure two to four times.", "rev-vdW-DF2": 138.6, "r²SCAN-D4": 124.9, "r²SCAN+rVV10": 142.6, "PBE0-D4": 118.5}], "agreement": {"margin": 2.0, "all methods": {"on_each_member's_sign": {"agree": 2, "disagree": 0}, "on_each_pair's_order": {"agree": 1, "disagree": 0}}, "r²SCAN-D4 against rev-vdW-DF2": {"on_each_member's_sign": {"agree": 2, "disagree": 0}, "on_each_pair's_order": {"agree": 1, "disagree": 0}, "mean_difference": -13.3, "mean_absolute_difference_as_percent_of_the_mean_size": 10.1, "mean_absolute_difference_in_changes_between_members_as_percent_of_their_mean_size": 5.7}, "r²SCAN+rVV10 against rev-vdW-DF2": {"on_each_member's_sign": {"agree": 2, "disagree": 0}, "on_each_pair's_order": {"agree": 1, "disagree": 0}, "mean_difference": 2.4, "mean_absolute_difference_as_percent_of_the_mean_size": 1.8, "mean_absolute_difference_in_changes_between_members_as_percent_of_their_mean_size": 26.0}, "PBE0-D4 against rev-vdW-DF2": {"on_each_member's_sign": {"agree": 2, "disagree": 0}, "on_each_pair's_order": {"agree": 1, "disagree": 0}, "mean_difference": -18.0, "mean_absolute_difference_as_percent_of_the_mean_size": 13.6, "mean_absolute_difference_in_changes_between_members_as_percent_of_their_mean_size": 34.1}}}]}